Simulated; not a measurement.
{"material": "amorphous Si₈₁Ca₁₉ oxide", "nominal_atomic_percent": {"Ca": 6.76, "O": 64.41, "Si": 28.83}, "how_its_cells_were_made": "The learned potential PET-MAD-S 1.6 cooled 6 melts of about 101 atoms (starting temperature 4100 to 4300 K) at 90 to 94 K/ps, with its pressure corrected to DFT's, to 45% of their starting temperature, and then to 300 K in a few ps. VASP, in r²SCAN+rVV10 without spin, then relaxed each glass's atoms and volume at 0 K. Springs kept the hot anions from pairing. So fast a quench leaves more disorder than a real glass has, and the composition may really crystallise or unmix.", "cell": "Number 4 of 6. One cell's values scatter about the glass's.", "atoms_in_the_cell": {"Ca": 6, "O": 64, "Si": 29}, "structure": {"method": "A learned potential's quench, last relaxed in r²SCAN+rVV10 by our DFT code.", "cubic_cell_side_angstrom": 11.497, "positions_angstrom": {"Ca": [[4.18, 9.89, 9.5], [7.16, 6.61, 2.97], [6.64, 0.33, 8.0], [4.76, 4.38, 2.44], [5.0, 1.7, 10.88], [7.08, 3.29, 5.35]], "O": [[8.86, 10.49, 4.84], [7.35, 0.93, 6.04], [4.29, 3.61, 6.69], [0.88, 0.86, 9.56], [6.68, 4.0, 7.51], [6.03, 7.09, 6.89], [3.36, 0.27, 10.26], [4.32, 9.52, 2.88], [4.53, 8.66, 5.44], [1.81, 8.88, 8.96], [3.16, 3.87, 4.37], [8.65, 8.72, 2.81], [0.4, 7.74, 10.93], [11.41, 3.28, 6.75], [7.04, 5.54, 4.94], [10.41, 8.31, 4.81], [9.78, 9.8, 0.5], [8.41, 6.1, 7.14], [5.34, 2.04, 8.62], [7.88, 7.97, 5.18], [11.03, 5.91, 5.95], [0.07, 6.73, 1.83], [4.28, 11.19, 4.9], [8.84, 3.7, 0.13], [5.81, 0.17, 2.73], [10.79, 5.42, 11.14], [1.66, 1.14, 0.58], [11.03, 2.95, 10.39], [4.91, 6.84, 2.63], [5.99, 11.27, 10.21], [2.09, 5.21, 2.51], [7.27, 5.5, 9.35], [5.87, 2.7, 3.58], [1.65, 2.55, 2.67], [10.14, 1.57, 8.24], [8.85, 3.54, 6.86], [9.4, 4.4, 9.08], [0.82, 8.04, 6.64], [4.5, 8.44, 0.56], [1.14, 7.04, 4.21], [6.25, 3.76, 11.08], [1.42, 10.22, 11.1], [5.39, 6.26, 11.05], [3.41, 7.6, 7.51], [10.02, 0.54, 10.62], [1.92, 4.85, 6.48], [6.22, 8.7, 10.23], [2.48, 7.8, 2.09], [3.18, 0.39, 2.59], [8.1, 1.26, 3.59], [10.85, 9.73, 9.56], [2.62, 9.95, 6.66], [4.74, 4.57, 9.16], [7.03, 4.67, 1.91], [7.42, 10.01, 0.7], [4.07, 6.0, 5.53], [3.87, 2.59, 1.21], [5.05, 10.41, 7.42], [9.42, 7.42, 0.61], [7.04, 2.05, 1.28], [9.84, 1.41, 5.6], [7.12, 7.69, 0.99], [0.49, 4.14, 4.36], [8.33, 10.25, 9.74]], "Si": [[1.44, 6.72, 2.65], [2.11, 8.6, 7.38], [4.07, 8.11, 2.13], [7.37, 6.64, 6.05], [8.53, 0.59, 5.03], [8.15, 4.74, 8.05], [5.95, 5.07, 10.12], [1.85, 0.28, 10.74], [1.79, 3.91, 3.45], [0.07, 7.34, 5.38], [6.99, 10.12, 10.66], [9.97, 4.17, 10.56], [7.38, 3.59, 0.8], [4.4, 11.08, 3.27], [2.66, 1.68, 1.74], [10.91, 1.51, 9.68], [3.37, 4.59, 5.82], [8.96, 8.93, 4.41], [5.22, 3.49, 8.03], [5.86, 7.73, 0.01], [0.42, 4.55, 5.93], [8.55, 8.78, 1.13], [6.67, 1.55, 2.82], [4.54, 7.32, 6.34], [9.76, 10.45, 10.53], [4.18, 10.12, 6.11], [10.03, 2.44, 6.87], [0.72, 9.11, 10.16], [10.89, 6.86, 0.36]]}}, "density": {"method": "The volume that VASP's r²SCAN+rVV10 gave after the learned potential's quench.", "known_error": "It was 4% from the measured density (root mean square) in 45 oxide glasses and dense films.", "caution": "Some of these results are doubtful; see the notes after them.", "g_per_cm3": 2.27, "notes_on_the_results": {"caution": ["In this cell, 7.9% of the volume lies over 2.2 Å from any atom, where another cell of this glass has 2%. Such holes can put the density, the conductivity and the dielectric constants far under a dense film's."]}}, "thermal_conductivity": {"method": "Calculated by the harmonic theory of Allen and Feldman, in r²SCAN+rVV10 without spin, by our plane-wave PAW DFT code. That relaxed the cell's atoms again at its volume, to 0.003 eV/Å, and found its force constants by perturbation theory, at 500 eV and Γ. They were interpolated to 4×4×4 wavevectors, with the long-ranged forces of the Born charges. A mode's diffusivity sums its couplings to the others by the heat flux, and we gave that sum's delta function a Gaussian's standard deviation of 1.5 meV, which is four spacings of the lower half of the modes. The modes have Bose–Einstein statistics, and the structure is frozen at every temperature. Anharmonicity, the long free paths of sound waves, any electrons' heat and a film's interfaces are left out.", "known_error": "It usually reads low, and it failed its check on films. For about 55 bulk oxide glasses at room temperature, it gave a median 0.8 of the measured value, and 0.65 to 1.1 for eight in ten. About a quarter of those were measured as diffusivities, which we multiplied by our own heat capacities. For 19 oxide and nitride films the median was 0.8 too, but that range was 0.5 to 1.6, and it predicted the changes between one laboratory's films no better than assuming none. In–Zn and In–Ga–Zn oxides read 0.45 to 0.75, and no oxide of Hf or Zr could be checked. Other temperatures are nearly unchecked, and the cold values can be much lower still, as Si₃N₄'s was at 100 K.", "at_300_k_w_per_m_k": 0.886, "along_x_y_and_z_at_300_k_w_per_m_k": [0.796, 0.982, 0.881], "by_temperature_w_per_m_k": {"100 K": 0.459, "150 K": 0.629, "200 K": 0.744, "250 K": 0.826, "300 K": 0.886, "400 K": 0.969, "500 K": 1.02, "600 K": 1.05}}, "dielectric_response": {"method": "Perturbation theory in r²SCAN+rVV10 by our DFT code, on a shifted 2×2×2 mesh, with the ions' part from the harmonic modes at Γ. One soft mode can dominate that part in a cell.", "known_error": "These weren't themselves checked against measurements. In 356 oxide cells both constants were a median 2% above those of a method in VASP, whose static constant erred by about 25% against measured oxides. That one was 1.6 to 1.8 times too high for five of nine films with much La or Zr, and only 0.4 to 0.6 of the four highest measured constants, those of Nb₂O₅, SrTa₂O₆, LaLuO₃ and a bismuth borate.", "electronic_dielectric_constant": 2.21, "static_dielectric_constant": 4.6, "mean_born_charges_e": {"Ca": 2.27, "O": -1.65, "Si": 3.17}}, "run_times": ["r²SCAN+rVV10 relaxation, perturbation theory with a field and Allen–Feldman sums in our DFT code (99 atoms): 439 s on 16 vCPUs (AMD EPYC)."]}